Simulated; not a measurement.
{"formula": "La2ScMg", "space_group": "P4/mmm", "property": "magnetic ground state among collinear orders", "method": {"name": "r²SCAN", "program": "dft", "known_error": "On metals with no moment on V to Ni or in an f shell in our tests, it told rightly whether a magnet has a net moment or is an antiferromagnet in 4 of 7, gave moments to 7 of 18 that have no magnetic order, and made weak magnets' moments several times too large. Its competing phases and elements may have used any of our builds. Put on one zero, their energies agreed within 0.13 meV per atom in nine of ten, but about one magnetic run in fifty ended in another state."}, "values": {"magnetic_order": "none", "kind_of_order_is_decided_in_this_method": true, "net_moment_μB_per_formula_unit": 0.0}, "structure": {"cell": {"a": 5.709, "c": 3.813}, "sites": [["La", "2e", 0, 0.5, 0.5], ["Sc", "1a", 0, 0, 0], ["Mg", "1c", 0.5, 0.5, 0]], "relaxed_in": "r²SCAN", "starting_structure": "a calculated one from the Alexandria database"}, "ground_state": {"method": "r²SCAN", "program": "dft", "energy_above_hull_meV_per_atom": 68}, "notes_on_the_results": {"notes": ["No lower state came from starting with parallel or opposed spins. The first, coarse run had moments, which died in the relaxation."]}}